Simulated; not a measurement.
{"formula": "La2AsS", "space_group": "R-3m", "property": "relaxed structure and formation energy", "method": {"name": "r²SCAN+rVV10", "program": "dft"}, "notes": ["A learned potential took the relaxation's first steps, and DFT finished it. No distortion of lower symmetry was looked for, except any that an order of spins or orbitals brings, so the crystal may be unstable against one.", "The hull is built from a list of measured and predicted phases of these elements, in the same method. Most of those were relaxed by a learned potential and then loosely by DFT, which in a few left the potential's cell as it was.", "The states at the Fermi level are averaged over about 0.1 eV.", "The formation energy is relative to double hcp La, grey As and orthorhombic S₈.", "Our list of phases has no other structure of this formula, so none was compared."], "values": {"formation_energy_eV_per_atom": -2.176, "energy_above_hull_meV_per_atom": 0, "cohesive_energy_eV_per_atom": 5.82, "band_gap_eV": 0.0, "states_at_fermi_level_per_eV_per_atom": 0.36, "unenhanced_sommerfeld_coefficient_mJ_per_K2_per_mol_of_atoms": 0.86, "density_g_per_cm3": 5.84, "volume_Å3_per_atom": 27.34, "magnetic_order": "none", "dimensions_of_bonding": 3, "is_polar": false, "nearest_neighbours_Å": {"La–S": 3.0, "La–As": 3.02}, "neighbours": {"La": "3 S at 3.00 Å and 3 As at 3.02 Å [LaS₃As₃ octahedron]", "As": "6 La at 3.02 Å", "S": "6 La at 3.00 Å"}, "lowest_mixture_of_other_formulas": [{"formula": "La3As2S", "space_group": "Immm", "share_of_atoms": 0.5, "formation_energy_eV_per_atom": -2.078, "structure_is_from": "Alexandria"}, {"formula": "La3AsS2", "space_group": "Immm", "share_of_atoms": 0.5, "formation_energy_eV_per_atom": -2.275, "structure_is_from": "Alexandria"}], "energy_above_that_mixture_meV_per_atom": 0}, "structure": {"cell": {"a": 4.273, "c": 20.749}, "sites": [["La", "6c", 0, 0, 0.2493], ["As", "3a", 0, 0, 0], ["S", "3b", 0, 0, 0.5]], "relaxed_in": "r²SCAN+rVV10", "before_relaxation": {"source": "a calculated one from the Alexandria database", "space_group": "R-3m", "cell": {"a": 4.284, "c": 20.819}, "sites": [["La", "6c", 0, 0, 0.249], ["As", "3a", 0, 0, 0], ["S", "3b", 0, 0, 0.5]]}}, "notes_on_the_results": {"notes": ["Through its 3 As and 3 S, La shares edges with 12 La, and corners with 6 La (La–S/As–La 180°).", "The relaxed crystal is itself among the listed phases, one built by analogy with a form of Y₂AsS.", "No lower state came from starting with parallel spins. The first, coarse run had moments, which died in the relaxation."], "on_the_method": {"known_error": "On compounds with a large volume per atom in our tests, it missed measured formation enthalpies by 0.06 eV per atom and volumes by 1.7% on average. Its competing phases and elements may have used any of our builds. Put on one zero, their energies agreed within 0.13 meV per atom in nine of ten, but about one magnetic run in fifty ended in another state."}}, "run_times": {"relaxation_and_ground_state": ["The learned potential PET-MAD, first guess at the structure, which DFT may not use (4 atoms): 11 s on 4 vCPUs (AMD EPYC).", "r²SCAN+rVV10 single point, 4 runs (4 atoms): from 6 s (320 k-points, light settings) to 8 s (320 k-points, spin-polarised, light settings) on 4 vCPUs (AMD EPYC), summing to 29 s.", "r²SCAN+rVV10 relaxation, 2 runs (4 atoms, 4 steps): 9 s (392 k-points, spin-polarised) and 13 s (2,048 k-points) on 16 vCPUs (AMD EPYC).", "r²SCAN+rVV10 single point with band energies (4 atoms, 500 k-points, bands at 213 k-points): 13 s on 4 vCPUs (AMD EPYC).", "Together these used 9.4 vCPU-minutes."]}}